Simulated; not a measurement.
{"formula": "Sc2CoPd", "space_group": "P4/mmm", "property": "magnetic moments under pressure", "method": {"name": "r²SCAN, from cells of slightly less and more volume with the shape and atoms relaxed, at 0 K", "program": "dft", "known_error": "In our tests of r²SCAN on three strongly magnetic metals, the net moment's fall with pressure was within 12% of the measured one in two of them, but three times too small in YFe₂, and in 29 crystals whose d ln m/d ln V was 1 or more, another meta-GGA found no magnetic order in half, and typically differed by a factor of two in the rest."}, "notes": ["The remaining notes are on the crystal's structure and ground state.", "r²SCAN can give a metal moments that are too large, or that the real one lacks, and can choose the wrong order."], "caution": "The crystal's structure or ground state is in some doubt; see the notes after the results.", "structure": {"cell": {"a": 3.226, "c": 6.434}, "sites": [["Sc", "2g", 0, 0, 0.2369], ["Co", "1c", 0.5, 0.5, 0], ["Pd", "1d", 0.5, 0.5, 0.5]], "relaxed_in": "r²SCAN", "starting_structure": "a calculated one from the Alexandria database"}, "values": {"log_moment_slope_with_log_volume": 1.52, "hydrostatic_bulk_modulus_GPa": 112}, "ground_state": {"method": "r²SCAN", "program": "dft", "energy_above_hull_meV_per_atom": 0, "magnetic_order": "ferromagnetic"}, "notes_on_the_results": {"notes": ["With 2% less and more volume (steps of 0.02 in ln V), and the shape and atoms relaxed, in the same magnetic order, the pressure changes by +2.33 and −2.14 GPa, which is a bulk modulus of 112 GPa. Each 1% of volume changes a by 0.33% and c by 0.33%.", "The integral of the spin density's size, which is 0.55 μB per atom, changes by −3.05% when squeezed and by +3.02% when stretched, so d ln m/d ln V is 1.52. The net moment changes by +0.003 and −0.003 μB per formula unit.", "The remaining notes are on the crystal's structure and ground state.", "Learned potentials relaxed some other structures of this formula and put them higher, and DFT didn't calculate them, so one may still be lower."]}, "run_times": {"this_property": ["r²SCAN relaxation in a fixed cell, 5 runs (4 atoms, 3,150 k-points, spin-polarised): from 11 s (1 step) to 19 s (3 steps) on 16 vCPUs (AMD EPYC), summing to 74 s."]}}